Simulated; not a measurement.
{"formula": "Tl2PdI2Cl2", "space_group": "Pmm2", "property": "spin–orbit splittings at the band edges", "method": {"name": "r²SCAN with spin–orbit coupling", "program": "dft", "known_error": "In our tests on 11 semiconductors with no atom heavier than tellurium, r²SCAN's split-off energies were typically 5% under the measured ones (in Carrier and Wei, arXiv:cond-mat/0403409), while its gaps are usually too narrow, and its spin splittings have had only one test against measurement (Sakano et al., arXiv:1205.3005)."}, "notes": ["The bands, and so the gap, were made self-consistent with spin–orbit coupling, with no atom moved.", "Coordinates of k are in the reciprocal axes of the conventional cell.", "The remaining notes are on the crystal's structure and ground state.", "With spin–orbit coupling a gap in r²SCAN+rVV10 is usually too narrow, so it needn't be nearer the real one than the gap without."], "caution": "Some of these results are doubtful; see the notes after them.", "values": {"r²SCAN_gap_without_the_coupling_eV": 0.84, "r²SCAN_gap_with_the_coupling_eV": 0.72, "valence_top_at": "Γ", "conduction_bottom_at": "near k = (0.04, 0.5, 0.5)", "valence_spin_splitting_meV": 0, "valence_spin_splitting_coefficient_α_eV_Å": 0.08, "conduction_spin_splitting_meV": 16, "conduction_spin_splitting_coefficient_α_eV_Å": 0.14}, "structure": {"cell": {"a": 4.273, "b": 7.538, "c": 7.471}, "sites": [["Tl", "1a", 0, 0, 0], ["Tl", "1b", 0, 0.5, 0.4179], ["Pd", "1c", 0.5, 0, 0.4571], ["I", "2h", 0.5, 0.2429, 0.7015], ["Cl", "2h", 0.5, 0.2225, 0.2338]], "relaxed_in": "r²SCAN+rVV10", "starting_structure": "a calculated one from the Open Quantum Materials Database"}, "ground_state": {"method": "r²SCAN+rVV10", "program": "dft", "energy_above_hull_meV_per_atom": 60, "magnetic_order": "none"}, "notes_on_the_results": {"notes": ["r²SCAN's gap with the coupling, 0.72 eV, is well under HSE06's with spin–orbit coupling, 1.42, which can make the spin splittings many times too large.", "Without the coupling, neither edge is a threefold level that lies clear of the other bands, so no split-off energy is given.", "Spins at the valence edge: the band's two branches lie within 1 meV of each other. Near Γ they part by 2αk, with a linear coefficient α of 0.08 eV Å along [0 1 0] and next to nothing across it. The spins keep mostly to one axis, along [1 0 0]. Their component along it makes up 95% of their squared length, with each direction of k weighted by its splitting squared. Rashba's pattern makes up 72% of the spins' squared length, with the same weights.", "Spins at the conduction edge: the band's two branches lie 16 meV apart. The edge lies 0.061 Å⁻¹ from the zone-boundary point k = (0, 0.5, 0.5), where time reversal makes them meet, and 3.0 meV lower than the band there. Near that point they part by 2αk, with a linear coefficient α of 0.14 eV Å across [0 0 1] and next to nothing along it. The spins circle round the point at right angles to k, in Rashba's pattern. Their component along any one axis makes up at most 58% of their squared length, with each direction of k weighted by its splitting squared. Rashba's pattern makes up 99% of the spins' squared length, with the same weights.", "The remaining notes are on the crystal's structure and ground state.", "In our tests on compounds of Rh, Ir, Pd, Pt or Au with oxygen or a halogen, so narrow a gap in r²SCAN+rVV10 was typically 45 to 65% narrower than HSE06's, which may itself be too wide."]}, "run_times": {"this_property": ["r²SCAN single point, 2 runs (7 atoms): 12 s (54 k-points) and 21 s (160 k-points) on 4 vCPUs (Intel Xeon).", "r²SCAN single point with band energies, 3 runs (7 atoms, 90 k-points): from 19 s (bands at 28 k-points) to 28 s (bands at 120 k-points) on 4 vCPUs (Intel Xeon), summing to 66 s.", "r²SCAN+SOC single point with band energies (7 atoms, 60 k-points, with a search for the band edges over many further k-points): 56 s on 16 vCPUs (Intel Xeon).", "Together these used 22 vCPU-minutes."]}}